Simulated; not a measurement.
{"title": "A matched pair for the selective deposition of HfO₂: Hf(OtBu)₄, with SiMe₂(NMe₂)₂ as the inhibitor, on Cu(111) and on SiO₂", "precursor": "Hf(OtBu)₄ [tetrakis(tert-butoxo)hafnium]", "inhibitor": "SiMe₂(NMe₂)₂ [bis(dimethylamino)dimethylsilane]", "co-reactant": "H₂O [water]", "series": ["Selective deposition: each precursor, after SiMe₂(NMe₂)₂ [bis(dimethylamino)dimethylsilane], on two surfaces. The first is bare Cu(111), and the second is amorphous SiO₂ with 4.1 OH per nm²", "Selective deposition: Hf(OtBu)₄ [tetrakis(tert-butoxo)hafnium], after each inhibitor, on two surfaces. The first is bare Cu(111), and the second is amorphous SiO₂ with 4.1 OH per nm²"], "method": "Plane-wave PAW DFT, on periodic slabs. Learned potentials quenched any glass and proposed the poses and paths, and r²SCAN+rVV10 refined the lowest, so it gives the structures, bond lengths and charges. The other functionals' energies are single points on those structures, with hybrids only where the slab has a gap. A lower pose or path may exist, and only a few sorts of first reaction were searched. On a layer those were up to three sorts at what is left of the surface, and one attack on the inhibitor.", "known_errors": "Such calculations failed our test of whether they predict a measured selectivity. A kinetic rule, which we fixed beforehand, turned their energies into a call of growth on one surface, on the other, or with no selectivity. It was right for 22 of 50 published cases (44%), where always saying “no selectivity” is right for 25. Of the 25 selective cases it got 6 and had 3 backwards, and it called 9 of the other 25 selective. Where all the functionals agreed it was right for 19 of 38. On 24 further cases it got 11, as does that same guess. This tests the slabs, the energies and that rule together, and says nothing of any one energy's accuracy. The simpler comparisons of rates that are given here weren't tested themselves, and neither they nor the methods' agreement should be read as a forecast of whether or where a film grows. Each surface is one small, ideal patch, which is taken to stay as it is. A rate is that of the most reactive site that was found, however scarce, so a face with few such sites can seem as reactive as one with many. Steps, grain boundaries, dirt, later reactions, the precursor's decomposition in the gas and the growth of nuclei are left out, so a ratio of first steps' rates isn't a film's selectivity. This method's transition states missed our check against measurements: r²SCAN+rVV10 put 18 of 19, mostly of small molecules on silicon and metals, lower against the gas than experiments do, and was off by 0.38 eV on average (76% of their mean size, or 3.7 decades in a rate at 250 °C), and rev-vdW-DF2 by 0.30 eV (59%). A second check judged r²SCAN+rVV10's mean errors by pass marks that we fixed beforehand. Its measurements are mostly of small molecules, and its desorptions mostly of weakly bound ones, near 200 K. The 55 free-energy barriers to desorption from metals were 22% off, mostly too high, which passes, but is no better than guessing one value for all (rev-vdW-DF2 was 30% off, mostly too low, and misses). Without Au and Ag r²SCAN+rVV10's error is 32%, which would miss. The 31 on bare oxides and graphite were 18% off, which passes (rev-vdW-DF2 was 29% off, and misses). The 20 prefactors of desorption were 1.5 decades off, mostly too high, which only just passes, but is no better than guessing one value for all. The 16 free-energy barriers to a first reaction on metals were 26% off, mostly too low, which misses (rev-vdW-DF2 was 26% off, mostly too low, and misses). The 14 free-energy barriers to a layer's decomposition on metals were 51% off, mostly too high, which misses, and is no better than guessing one value for all (rev-vdW-DF2 was 50% off, and misses). The worst was four times too high, in a perfect layer that left its fragments no free site, and 3 more layers gave no value. The 10 chances that a precursor reacts at a collision were 4.2 decades off, too high in 8, which misses, and is no better than guessing one value for all (rev-vdW-DF2 was 4.0 decades off, too high in 8, and misses). About half of those references are our estimates from the dose that saturates a face, whereas the calculation is for its best site. The 12 chances that H₂ or CH₄ reacts at a collision with a metal were 1.6 decades off, too high in 12, which passes (rev-vdW-DF2 was 1.0 decades off, too high in 10, and passes). The 43 full layers' densities were 27% off, which misses. On metals the outcome was right for 42 of 43 molecules that react on heating, and 18 of 27 that leave whole, which misses. Another 5 of its slowest cases hadn't ended. No rate was checked for a precursor of Mo, Ru or Hf, on a native oxide, or for any precursor on a layer. The SiO₂ slab isn't in its lowest form. The values here count from the slab as it was prepared, unless they say otherwise.", "definitions": "Energies are electronic ones, in eV, with no zero-point term. A binding energy, a top and a reaction energy count from the surface and the molecule apart, and are negative where they lie lower. A reaction's top is its highest saddle, or what stands in for one, and its products may lie higher still. Its barrier is that top above the whole molecule's bound state, as it's given. No barrier was searched between that state and the gas or a path's start, so the desorption barrier is taken as the binding's size. A reaction's values are those of the site where its path was followed, and its product may lie lower at another. A table of the fastest reaction's rates takes each method's own fastest at each temperature. But on a layer each reaction's way in from the gas was followed too, and gives the top where it's the harder step. A layer's loss counts from the intact layer, with any co-reactant apart. It's that of one of the better-held molecules, so a weaker one may go sooner, and the last ones later. A method that has no value for it is given r²SCAN+rVV10's in the fates. Those and the uptakes are a freshly dosed layer's, before any co-reactant. A star marks what is bound to the surface, and ·H a molecule or ligand that has taken up a hydrogen.", "rates": {"about": "Rates are by transition-state theory, from each named method's energies on r²SCAN+rVV10's structures, with a value for each temperature. The spread is the range of the methods' logarithms. rev-vdW-DF2 and optB88-vdW are close kin, so their agreement shows little. Gases are ideal, with their translation, rigid rotation, symmetry number and spin. Calculated vibrations are r²SCAN+rVV10's harmonic ones, of the whole molecule and of the surface's light atoms that it engages. A small imaginary one counts as real, and any under 50 cm⁻¹ is raised to that. Estimated vibrations come from a rule of ours, which turns a gas's rigid motions into soft vibrations and is fitted to calculated ones, so their prefactors are only typical ones. On 919 calculated states, most of them outside that fit, it misses the free energy's thermal part by 12% on average (about 13-fold in a rate at 280 °C), and by far more with bulky ligands, so it's shifted to match a like calculated state where there is one. For a bulky precursor that is bonded or reacting on an insulator's layer, that shift instead comes from fits of ours to how tightly its structure is held, made on about 4,000 calculated states. With each face left out in turn, they miss those states' thermal part by 5% on average (about threefold in a rate at 250 °C). They're less sure in the most crowded states, and at a top that is no saddle. Every site is taken to cover 0.2 nm², to match the calculated one, to ignore its neighbours and to trap each molecule that strikes it while it's empty. Desorption follows from that by detailed balance. “At once” marks a constant over kT/h, about 10¹³ s⁻¹, where this theory fails and no spread is given. A reaction's rate is how fast an unreacted site is converted for good, if that were its only reaction. A product can fall back until its by-product leaves, or until a further step uses it up, which is assumed to take a second. Only the time that a site spends unreacted is counted, so a rate can exceed that step's. A layer's group that leaves as a molecule counts as lost only once it's in the gas. An H atom that splits off an arriving molecule on a metal is assumed not to return. The rate includes the wait for a molecule, so it can't exceed the collisions, and methods that all reach that limit may still differ on the barrier. Tunnelling, other conformers and a weakly bound molecule's free gliding are left out, so the spread isn't the whole error. These are single steps on an ideal face, and not rates of growth.", "celsius": [150, 250, 350], "pressures_Pa": {"precursor": 10, "inhibitor": 100, "co-reactant": 100}}, "surfaces": {"Cu(111)": {"is": "bare Cu(111)", "work_function_eV": {"r²SCAN+rVV10": 4.94}}, "SiO₂": {"is": "amorphous SiO₂ with 4.1 OH per nm²", "note": "This is one patch of 1.5 nm² of one glass, whose sites differ from each other and from other patches'. It has strained small rings, and hollows about 5 Å deep.", "slab's_band_edges_from_the_vacuum_eV": {"r²SCAN+rVV10": {"highest_filled": -8.15, "lowest_empty": -1.93}, "HSE06-D3(BJ)": {"highest_filled": -9.09, "lowest_empty": -1.75}}}}, "precursor_on_the_clean_surfaces": {"Cu(111)": {"cell": "1.48 nm², 108 atoms before the gas, 3×3 k-points and 540 eV", "whole_molecule": {"held_by": "4 bonds between its Hf and the face's Cu and 2 bonds between its O and the face's Cu", "shortest_distances_Å": {"its Hf to the face's Cu": 2.94, "its O to the face's Cu": 2.05}, "its_most_stretched_bond": "Hf–O, by 10%", "bader_charge_of_the_bound_molecule_e": -0.1, "binding_energy_eV": {"r²SCAN+rVV10": -1.62, "rev-vdW-DF2": -0.87, "optB88-vdW": -1.29, "spread": "0.75 eV (46%)"}, "vibrations": "calculated", "desorption": {"log10_prefactor_per_second_at_250_C": 22.0, "log10_rate_constant_per_second": {"r²SCAN+rVV10": [2.8, 6.5, 8.9], "rev-vdW-DF2": [11.7, "at once", "at once"], "optB88-vdW": [6.7, 9.7, 11.6], "spread": [8.9, null, null]}}}, "fastest_reaction_by_r²SCAN+rVV10_at_250_C": {"equation": "Hf(OtBu)₄ → Hf(OtBu)₃* + OtBu*", "doubts": ["Some of these results are doubtful; see the notes after them."], "sort": "scission of its Hf–OtBu bond", "lengths_at_its_top_Å": {"Hf–O, parting": 3.09}, "bader_charge_of_the_gas's_atoms_at_its_end_e": -0.12, "barrier_eV": {"r²SCAN+rVV10": 0.59, "rev-vdW-DF2": 0.52, "optB88-vdW": 0.53, "spread": "0.07 eV (12%)"}, "top_eV": {"r²SCAN+rVV10": -1.03, "rev-vdW-DF2": -0.35, "optB88-vdW": -0.76, "spread": "0.68 eV (66%)"}, "reaction_energy_eV": {"r²SCAN+rVV10": -1.97, "rev-vdW-DF2": -1.26, "optB88-vdW": -1.66, "spread": "0.71 eV (36%)"}, "vibrations": "calculated", "log10_prefactor_per_second_at_250_C": 13.8, "notes_on_the_results": {"doubts": ["By r²SCAN+rVV10 at 250 °C its product mostly falls back, so its rate rests on the assumed further step, and would be higher if that is quicker, as when its parts move apart on the metal or one of them desorbs.", "On its path the molecule comes near its periodic image, so the values include that contact.", "Its reaction energy is that of a lower form of the product, to which no way was calculated."]}}, "log10_rate_of_the_fastest_reaction_per_site_per_second": {"r²SCAN+rVV10": [4.1, 3.0, 0.1], "rev-vdW-DF2": [-1.0, -3.8, -5.7], "optB88-vdW": [3.6, 0.0, -2.5], "spread": [5.1, 6.8, 5.8]}, "other_reactions": [{"equation": "Hf(OtBu)₄ → C₁₆H₃₅HfO₄* + H*, by C–H scission", "doubts": ["Some of these results are doubtful; see the notes after them."], "r²SCAN+rVV10": {"reaction_energy_eV": -1.03}, "notes_on_the_results": {"doubts": ["Its reaction energy is that of a lower form of the product, to which no way was calculated."]}}]}, "SiO₂": "It isn't given here."}, "inhibitor_on_the_clean_surfaces": {"Cu(111)": {"cell": "0.88 nm², 64 atoms before the gas, 4×4 k-points and 510 eV", "whole_molecule": {"held_by": "no bond or hydrogen bond, going by distances", "shortest_distances_Å": {"its N to the face's Cu": 2.35}, "its_most_stretched_bond": "Si–N, by 3%", "bader_charge_of_the_bound_molecule_e": 0.01, "binding_energy_eV": {"r²SCAN+rVV10": -1.16, "rev-vdW-DF2": -0.77, "optB88-vdW": -0.94, "spread": "0.39 eV (34%)"}, "vibrations": "calculated", "desorption": {"log10_prefactor_per_second_at_250_C": 19.7, "log10_rate_constant_per_second": {"r²SCAN+rVV10": [6.9, 9.4, 11.0], "rev-vdW-DF2": [11.5, "at once", "at once"], "optB88-vdW": [9.5, 11.5, 12.8], "spread": [4.6, null, null]}}}, "fastest_reaction_by_r²SCAN+rVV10_at_250_C": {"equation": "SiMe₂(NMe₂)₂ → C₆H₁₇N₂Si* + H*, by C–H scission", "doubts": ["Some of these results are doubtful; see the notes after them."], "sort": "scission of one of its C–H bonds", "lengths_at_its_top_Å": {"C–H, parting": 1.96}, "bader_charge_of_the_gas's_atoms_at_its_end_e": -0.38, "barrier_eV": {"r²SCAN+rVV10": 1.09, "rev-vdW-DF2": 0.92, "optB88-vdW": 0.98, "spread": "0.17 eV (16%)"}, "top_eV": {"r²SCAN+rVV10": -0.06, "rev-vdW-DF2": 0.15, "optB88-vdW": 0.04, "spread": "0.21 eV"}, "reaction_energy_eV": {"r²SCAN+rVV10": -0.47, "rev-vdW-DF2": -0.07, "optB88-vdW": -0.18, "spread": "0.40 eV (85%)"}, "vibrations": "calculated", "log10_prefactor_per_second_at_250_C": 14.9, "notes_on_the_results": {"doubts": ["By r²SCAN+rVV10 at 250 °C its H could return within a second, so its rate holds only if that H is carried off.", "Its reaction energy is that of a lower form of the product, to which no way was calculated."]}}, "log10_rate_of_the_fastest_reaction_per_site_per_second": {"r²SCAN+rVV10": [1.8, 1.5, 1.3], "rev-vdW-DF2": [-0.7, -0.6, -0.5], "optB88-vdW": [0.6, 0.5, 0.4], "spread": [2.5, 2.1, 1.8]}, "other_reactions": [{"equation": "SiMe₂(NMe₂)₂ → SiMe₂(NMe₂)* + NMe₂*", "doubts": ["Some of these results are doubtful; see the notes after them."], "r²SCAN+rVV10": {"reaction_energy_eV": -0.65}, "notes_on_the_results": {"doubts": ["At 250 °C its product mostly falls back.", "Another proposed path, which might be lower, came to nothing in DFT.", "On its path the molecule comes near its periodic image, so the values include that contact.", "Its reaction energy is that of a lower form of the product, to which no way was calculated."]}}]}, "SiO₂": {"cell": "1.45 nm², 101 atoms before the gas, 1×1 k-points and 540 eV", "whole_molecule": {"held_by": "2 hydrogen bonds between its N and the face's H", "shortest_distances_Å": {"its N to the face's H": 1.6}, "bader_charge_of_the_bound_molecule_e": 0.17, "binding_energy_eV": {"r²SCAN+rVV10": -1.3, "rev-vdW-DF2": -1.23, "optB88-vdW": -1.45, "HSE06-D3(BJ)": -1.28, "ωB97M-V": -1.21, "spread": "0.24 eV (18%)"}, "vibrations": "calculated", "desorption": {"log10_prefactor_per_second_at_250_C": 20.2, "log10_rate_constant_per_second": {"r²SCAN+rVV10": [5.7, 8.5, 10.3], "rev-vdW-DF2": [6.5, 9.1, 10.9], "optB88-vdW": [3.9, 7.0, 9.1], "HSE06-D3(BJ)": [5.9, 8.6, 10.4], "ωB97M-V": [6.7, 9.3, 11.0], "spread": [2.8, 2.3, 1.9]}}}, "fastest_reaction_by_r²SCAN+rVV10_at_250_C": {"equation": "O–H* + SiMe₂(NMe₂)₂ → O–SiMe₂(NMe₂)* + HNMe₂", "sort": "exchange of its NMe₂ with the face's O–H", "lengths_at_its_top_Å": {"O–H, parting": 1.95, "H–N, forming": 1.02, "Si–O, forming": 2.2}, "barrier_eV": {"r²SCAN+rVV10": 0.5, "rev-vdW-DF2": 0.55, "optB88-vdW": 0.45, "HSE06-D3(BJ)": 0.6, "ωB97M-V": 0.35, "spread": "0.25 eV (50%)"}, "top_eV": {"r²SCAN+rVV10": -0.8, "rev-vdW-DF2": -0.68, "optB88-vdW": -0.99, "HSE06-D3(BJ)": -0.69, "ωB97M-V": -0.86, "spread": "0.31 eV (39%)"}, "desorption_barrier_of_the_by_product_eV": {"r²SCAN+rVV10": 0.41, "rev-vdW-DF2": 0.37, "optB88-vdW": 0.54, "HSE06-D3(BJ)": 0.41, "ωB97M-V": 0.45, "spread": "0.17 eV (41%)"}, "vibrations": "calculated", "log10_prefactor_per_second_at_250_C": 11.3}, "log10_rate_of_the_fastest_reaction_per_site_per_second": {"r²SCAN+rVV10": [3.6, 2.3, 1.4], "rev-vdW-DF2": [2.3, 1.2, 0.4], "optB88-vdW": [4.6, 4.1, 2.9], "HSE06-D3(BJ)": [2.3, 1.2, 0.4], "ωB97M-V": [4.4, 2.9, 1.8], "spread": [2.3, 2.9, 2.5]}}}, "inhibitor_layers": {"Cu(111)": {"form": "a layer of SiC₆H₁₇N₂ from SiMe₂(NMe₂)₂, held by C–Cu bonds (SiMe₂(NMe₂)₂ → SiC₆H₁₇N₂* + ½ H₂)", "molecules_in_the_cell": 3, "molecules_per_nm2": 2.0, "height_Å": 6.1, "bonds_to_the_face": {"C–Cu": {"for_each_molecule": 1.7, "mean_Å": 2.16}, "N–Cu": {"for_each_molecule": 0.7, "mean_Å": 2.19}}, "share_of_the_face_hidden_from_above": 0.95, "widest_opening_from_above_Å": 1.1, "widest_opening_with_one_missing_Å": 5.5, "energy_of_adding_the_first_eV": {"r²SCAN+rVV10": -0.42, "rev-vdW-DF2": 0.03, "optB88-vdW": -0.05, "spread": "0.45 eV (107%)"}, "notes_on_the_results": {"doubts": ["By r²SCAN+rVV10 this form wouldn't be taken up in 100 s at 100 Pa and then stay for a second, between 100 and 300 °C, so the layer may not form.", "At 200 °C, with the inhibitor at 100 Pa and what it gives off at 0.1 Pa, this layer's free energy is about 1.4 eV a cell above that of the clean face, by r²SCAN+rVV10 and a lone molecule's thermal terms. So it would fill only with more of the inhibitor, or less of that gas."]}}, "SiO₂": {"form": "a layer of SiC₄H₁₂N from SiMe₂(NMe₂)₂, held by Si–O bonds, in place of some of the face's H (SiMe₂(NMe₂)₂ + H* → SiC₄H₁₂N* + C₂H₇N)", "molecules_in_the_cell": 3, "molecules_per_nm2": 2.1, "height_Å": 3.8, "bonds_to_the_face": {"Si–O": {"for_each_molecule": 1.0, "mean_Å": 1.68}}, "share_of_the_face_hidden_from_above": 0.74, "widest_opening_from_above_Å": 4.0, "widest_opening_with_one_missing_Å": 6.1, "face's_protons_left_in_the_cell": {"O–H": 3}, "energy_of_adding_the_first_eV": {"r²SCAN+rVV10": -1.47, "rev-vdW-DF2": -1.4, "optB88-vdW": -1.56, "HSE06-D3(BJ)": -1.49, "ωB97M-V": -1.41, "spread": "0.16 eV (11%)"}, "loss_by_heat": {"equation": "C₄H₁₂NOSi* + H* → C₄H₁₃NOSi", "doubts": ["Some of these results are doubtful; see the notes after them."], "top_eV": {"r²SCAN+rVV10": 2.06, "rev-vdW-DF2": 1.89, "optB88-vdW": 1.96, "HSE06-D3(BJ)": 2.03, "ωB97M-V": 2.03, "spread": "0.17 eV (8%)"}, "reaction_energy_with_the_by_product_in_the_gas_eV": {"r²SCAN+rVV10": 2.52, "rev-vdW-DF2": 2.26, "optB88-vdW": 2.59, "HSE06-D3(BJ)": 2.54, "ωB97M-V": 2.56, "spread": "0.33 eV (13%)"}, "vibrations": "calculated", "log10_rate_per_molecule_per_second": {"r²SCAN+rVV10": [-11.2, -6.6, -3.4], "rev-vdW-DF2": [-9.2, -4.9, -2.0], "optB88-vdW": [-10.5, -5.7, -2.6], "HSE06-D3(BJ)": [-10.9, -6.3, -3.2], "ωB97M-V": [-10.9, -6.3, -3.2], "spread": [2.0, 1.7, 1.4]}, "notes_on_the_results": {"doubts": ["Another proposed path, which might be lower, came to nothing in DFT.", "A path with a saddle 0.22 eV lower was passed over, for its poorer product or its other stages.", "The layer is crowded, in that its weakest molecule gains 0.5 eV less than a lone one in r²SCAN+rVV10. Any one molecule's loss can relieve that, so a fast loss may only thin the layer."]}}, "loss_by_H₂O": {"equation": "C₄H₁₂NSi* + H₂O → C₄H₁₃NOSi + H*", "doubts": ["Some of these results are doubtful; see the notes after them."], "top_eV": {"r²SCAN+rVV10": 0.93, "rev-vdW-DF2": 0.92, "optB88-vdW": 0.92, "HSE06-D3(BJ)": 1.05, "ωB97M-V": 1.04, "spread": "0.13 eV (14%)"}, "reaction_energy_with_the_by_product_in_the_gas_eV": {"r²SCAN+rVV10": 0.35, "rev-vdW-DF2": 0.25, "optB88-vdW": 0.52, "HSE06-D3(BJ)": 0.47, "ωB97M-V": 0.52, "spread": "0.27 eV (77%)"}, "vibrations": "calculated", "log10_rate_per_molecule_per_second": {"r²SCAN+rVV10": [-10.5, -8.3, -6.8], "rev-vdW-DF2": [-10.3, -8.2, -6.7], "optB88-vdW": [-10.3, -8.2, -6.7], "HSE06-D3(BJ)": [-11.8, -9.4, -7.7], "ωB97M-V": [-11.7, -9.3, -7.7], "spread": [1.5, 1.2, 1.0]}, "notes_on_the_results": {"doubts": ["The layer is crowded, in that its weakest molecule gains 0.5 eV less than a lone one in r²SCAN+rVV10. Any one molecule's loss can relieve that, so a fast loss may only thin the layer."]}}}}, "precursor_on_a_full_layer": {"Cu(111)": "It wasn't calculated, since this layer isn't shown to stay at any of these temperatures, by any of the methods.", "SiO₂": {"cell": "1.45 nm², with 152 atoms in the slab and its layer, 1×1 k-points and a cutoff of 540 eV", "doubts": ["Some of these results are doubtful; see the notes after them."], "whole_molecule": {"held_by": "no bond or hydrogen bond, going by distances", "shortest_distances_Å": {"its C to an inhibitor's H": 2.79}, "height_of_its_Hf_above_the_undisturbed_layer's_highest_heavy_atom_Å": 2.9, "bader_charge_of_the_bound_molecule_e": 0.0, "binding_energy_eV": {"r²SCAN+rVV10": -0.95, "rev-vdW-DF2": -0.86, "optB88-vdW": -1.36, "HSE06-D3(BJ)": -1.0, "ωB97M-V": -1.08, "spread": "0.50 eV (53%)"}, "vibrations": "estimated", "desorption": {"log10_prefactor_per_second_at_250_C": 20.8, "log10_rate_constant_per_second": {"r²SCAN+rVV10": [10.8, 12.8, "at once"], "rev-vdW-DF2": [11.9, "at once", "at once"], "optB88-vdW": [6.0, 8.8, 10.7], "HSE06-D3(BJ)": [10.3, 12.3, "at once"], "ωB97M-V": [9.3, 11.6, 13.0], "spread": [5.9, null, null]}}}, "fastest_reaction_by_r²SCAN+rVV10_at_250_C": {"equation": "O–H* + Hf(OtBu)₄ → O–Hf(OtBu)₃* + tBuOH", "sort": "exchange of its OtBu with the face's O–H", "lengths_at_its_top_Å": {"O–H, parting": 1.2, "H–O, forming": 1.24, "Hf–O, forming": 2.42}, "barrier_eV": {"r²SCAN+rVV10": 1.58, "rev-vdW-DF2": 1.86, "optB88-vdW": 1.6, "HSE06-D3(BJ)": 1.87, "ωB97M-V": 1.32, "spread": "0.55 eV (35%)"}, "top_eV": {"r²SCAN+rVV10": 0.63, "rev-vdW-DF2": 1.0, "optB88-vdW": 0.24, "HSE06-D3(BJ)": 0.87, "ωB97M-V": 0.24, "spread": "0.76 eV (121%)"}, "reaction_energy_with_the_by_product_in_the_gas_eV": {"r²SCAN+rVV10": 0.12, "rev-vdW-DF2": 0.34, "optB88-vdW": -0.19, "HSE06-D3(BJ)": 0.16, "ωB97M-V": -0.17, "spread": "0.53 eV (442%)"}, "desorption_barrier_of_the_by_product_eV": {"r²SCAN+rVV10": 0.24, "rev-vdW-DF2": -0.01, "optB88-vdW": 0.27, "HSE06-D3(BJ)": 0.02, "ωB97M-V": 0.46, "spread": "0.47 eV (196%)"}, "vibrations": "calculated and estimated", "log10_prefactor_per_second_at_250_C": 10.8}, "log10_rate_of_the_fastest_reaction_per_site_per_second": {"r²SCAN+rVV10": [-14.2, -12.7, -11.7], "rev-vdW-DF2": [-18.6, -16.2, -14.6], "optB88-vdW": [-9.6, -9.0, -8.5], "HSE06-D3(BJ)": [-17.1, -15.0, -13.6], "ωB97M-V": [-9.6, -9.0, -8.5], "spread": [9.0, 7.2, 6.1]}, "other_reactions": [{"equation": "O–[C₄H₁₂NSi]* + Hf(OtBu)₄ → O–Hf(OtBu)₃* + [C₄H₁₂NSi]OtBu, where the inhibitor's group is in square brackets", "r²SCAN+rVV10": {"reaction_energy_with_the_by_product_in_the_gas_eV": 0.22}}], "notes_on_the_results": {"doubts": ["The bound precursor comes within 2.9 Å of its periodic image, so its energy includes that contact."]}}}, "precursor_on_a_layer_with_one_molecule_missing": {"Cu(111)": "It wasn't calculated, since this layer isn't shown to stay at any of these temperatures, by any of the methods.", "SiO₂": {"cell": "1.45 nm², with 135 atoms in the slab and its layer, 1×1 k-points and a cutoff of 540 eV", "doubts": ["Some of these results are doubtful; see the notes after them."], "whole_molecule": {"held_by": "no bond or hydrogen bond, going by distances", "shortest_distances_Å": {"its Hf to an inhibitor's H": 3.21}, "height_of_its_Hf_above_the_undisturbed_layer's_highest_heavy_atom_Å": 1.1, "bader_charge_of_the_bound_molecule_e": 0.02, "binding_energy_eV": {"r²SCAN+rVV10": -1.07, "rev-vdW-DF2": -0.9, "optB88-vdW": -1.53, "HSE06-D3(BJ)": -1.12, "ωB97M-V": -1.25, "spread": "0.63 eV (59%)"}, "vibrations": "estimated", "desorption": {"log10_prefactor_per_second_at_250_C": 20.8, "log10_rate_constant_per_second": {"r²SCAN+rVV10": [9.4, 11.6, 13.0], "rev-vdW-DF2": [11.5, "at once", "at once"], "optB88-vdW": [3.9, 7.2, 9.3], "HSE06-D3(BJ)": [8.8, 11.1, 12.6], "ωB97M-V": [7.3, 9.9, 11.7], "spread": [7.6, null, null]}}}, "fastest_reaction_by_r²SCAN+rVV10_at_250_C": {"equation": "O–H* + Hf(OtBu)₄ → O–Hf(OtBu)₃* + tBuOH", "sort": "exchange of its OtBu with the face's O–H", "lengths_at_its_top_Å": {"O–H, parting": 1.22, "H–O, forming": 1.21, "Hf–O, forming": 2.53}, "barrier_eV": {"r²SCAN+rVV10": 0.58, "rev-vdW-DF2": 0.68, "optB88-vdW": 0.6, "HSE06-D3(BJ)": 0.65, "ωB97M-V": 0.51, "spread": "0.17 eV (29%)"}, "top_eV": {"r²SCAN+rVV10": -0.49, "rev-vdW-DF2": -0.22, "optB88-vdW": -0.93, "HSE06-D3(BJ)": -0.48, "ωB97M-V": -0.74, "spread": "0.71 eV (145%)"}, "reaction_energy_with_the_by_product_in_the_gas_eV": {"r²SCAN+rVV10": -0.57, "rev-vdW-DF2": -0.42, "optB88-vdW": -0.95, "HSE06-D3(BJ)": -0.73, "ωB97M-V": -0.84, "spread": "0.53 eV (93%)"}, "desorption_barrier_of_the_by_product_eV": {"r²SCAN+rVV10": 0.32, "rev-vdW-DF2": 0.12, "optB88-vdW": 0.35, "HSE06-D3(BJ)": 0.14, "ωB97M-V": 0.43, "spread": "0.31 eV (97%)"}, "vibrations": "calculated and estimated", "log10_prefactor_per_second_at_250_C": 11.6, "notes_on_the_results": {"doubts": ["The search met a form of the layer that lies 0.30 eV below the one that it was given, and its energies count from that."]}}, "log10_rate_of_the_fastest_reaction_per_site_per_second": {"r²SCAN+rVV10": [0.1, -1.0, -1.7], "rev-vdW-DF2": [-3.1, -3.6, -3.9], "optB88-vdW": [4.0, 3.2, 1.9], "HSE06-D3(BJ)": [-0.1, -1.1, -1.8], "ωB97M-V": [3.0, 1.4, 0.3], "spread": [7.1, 6.8, 5.8]}, "notes_on_the_results": {"doubts": ["The bound precursor comes within 2.9 Å of its periodic image, so its energy includes that contact.", "The search met a form of the layer that lies 0.30 eV below the one that it was given, and its energies count from that."]}}}, "comparison": {"about": "These are calculated steps on ideal slabs, and no forecast of whether or where a film grows, even where the methods agree. A rule that we built on such steps called 22 of 50 published cases of selective deposition rightly (44%), where always saying “no selectivity” gets 25. What follows comes from the same states as the rates above. The precursor's uptake is how often an empty site gains it for at least a second. Where the bound molecule stays that long, every collision is assumed to count, less any that a calculated saddle before that state turns back. Otherwise it's the collisions times the chance of its likeliest reaction that leaves its central atom there. It has a range where a product can fall back or carry that atom off, or where the whole molecule, if it ignored its neighbours, would fill most sites but leaves within a second, as the further step that uses that state up takes a second or no time. Where r²SCAN+rVV10 has a by-product leave within that second, its calculated exit is the further step, and gives no range. By our own criterion the inhibitor stays where a lone molecule takes the layer's form within 100 s at 100 Pa, and then can't return to the gas within a second. A form that loses an H to a metal, or an acidic one to a bare metallic nitride's N or a metal's adsorbed O (whose hop to the metal is assumed), stays instead unless it's over 0.2 eV uphill in free energy, with that H adsorbed or gone as H₂ at 0.1 Pa, and always where we lack the H's energy. The layer is then taken to be complete, unless heat removes one of its molecules, or takes one over the top of a scission on a metal (other than a β hydrogen's), within a second, which may only thin it, and the precursor then has no rate. Nor has it where a form that wouldn't last crosses such a top, or loses one of two fragments other than H, sooner than it returns to the gas. Otherwise, where no form stays the surface is taken to be clean, though a few molecules may still break there, and where only another form does, whose layer wasn't calculated, the precursor has no rate. A layer is full by our own cut-off on what a further molecule gains, and a missing molecule's site is as it was before the inhibitor came. Further bonds, cross-links and reactions of a molecule's leftover ligands are left out, and only a few sorts of loss were searched. A form that has given off a by-product is assumed not to return, though on a hydroxylated oxide it might, by taking a neighbouring OH's proton.", "the_inhibitor's_fate": {"Cu(111)": {"r²SCAN+rVV10": ["has no known fate (its layer's energies and a lone molecule's disagree)", "doesn't stay", "doesn't stay"], "rev-vdW-DF2": ["doesn't stay", "doesn't stay", "doesn't stay"], "optB88-vdW": ["doesn't stay", "doesn't stay", "doesn't stay"]}, "SiO₂": {"r²SCAN+rVV10": ["stays", "stays", "stays"], "rev-vdW-DF2": ["stays", "stays", "stays"], "optB88-vdW": ["stays", "stays", "stays"], "HSE06-D3(BJ)": ["stays", "stays", "stays"], "ωB97M-V": ["stays", "stays", "stays"]}}, "at_250_C": {"the inhibitor": "By r²SCAN+rVV10, on Cu(111) the inhibitor doesn't stay, and on SiO₂ it stays. On SiO₂ one more molecule would still lower the free energy, by up to 0.5 eV, so a real layer may be denser, and may block better. On SiO₂ each of its molecules keeps a reactive group on its Si, whose further reactions are left out."}}, "run_times": {"about": "Measured hours of all the calculations that this pair draws on, most of which other records share. A card is a GPU.", "programs": ["dft", "dft", "PET-MAD-S 1.6.0", "dft-python", "simple-dftd3 1.7"], "r²SCAN+rVV10": {"core_hours": 2970.98}, "rev-vdW-DF2": {"core_hours": 140.34}, "optB88-vdW": {"core_hours": 177.64}, "HSE06-D3(BJ)": {"core_hours": 19.64, "card_hours": 0.14}, "ωB97M-V": {"core_hours": 30.5, "card_hours": 0.28}, "searches, and other runs": {"core_hours": 636.61, "card_hours": 0.14}}}